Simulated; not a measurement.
{"formula": "La6NSe3S2", "space_group": "C2/m", "property": "Bader charges", "method": {"name": "r²SCAN+rVV10, with Bader's analysis of the density", "program": "our DFT code", "known_error": "In our tests on over 100 crystals, our DFT code's and VASP's mean charges of an element differed by 0.01 e in the median, and by about 0.3 e at most, in perchlorates, where our DFT code's match a calculation with all the electrons."}, "notes": ["A Bader charge is not an oxidation state: in a salt it's usually smaller, and in an alloy it also counts how the atoms share the space.", "Our own script averages the atoms' charges, and gives any maximum of the density on a bond between two like atoms of a non-metal or metalloid to those atoms.", "Electrons between the atoms, as in an electride, count as an atom's unless the density has a maximum there."], "structure": {"cell": {"a": 7.165, "b": 12.383, "c": 7.284, "beta": 109.1}, "sites": [["La", "4i", 0.237, 0, 0.7787], ["La", "8j", 0.2277, 0.1557, 0.2175], ["N", "2a", 0, 0, 0], ["Se", "2d", 0, 0.5, 0.5], ["Se", "4h", 0, 0.1731, 0.5], ["S", "4g", 0, 0.3341, 0]], "relaxed_in": "r²SCAN+rVV10", "starting_structure": "a calculated one from the Alexandria database"}, "values": {"mean_charges_e": {"La": 1.56, "N": -1.91, "Se": -1.42, "S": -1.59}, "mean_basin_volumes_Å3": {"La": 22.7, "N": 18.4, "Se": 32.3, "S": 27.0}}, "ground_state": {"method": "r²SCAN+rVV10", "program": "our DFT code", "energy_above_hull_meV_per_atom": 24, "magnetic_order": "none"}, "run_times": {"this_property": ["Our DFT code, r²SCAN+rVV10 single point with Bader charges (12 atoms, 288 k-points): 26 s on 16 vCPUs (AMD EPYC)."]}}